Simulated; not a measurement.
{"formula": "Cs2VBr2Cl4", "space_group": "I4/mmm", "property": "refractive index and optical absorption", "method": {"name": "r²SCAN+U+rVV10 by independent particles, moved to HSE06's gap, without excitons, local fields, phonons or spin–orbit coupling", "program": "dft", "known_error": "We have no test on magnets, and in our tests on 54 other crystals with direct gaps over 1.2 eV, it missed the refractive index measured below the gap by 3% on average."}, "notes": ["HSE06 can hold up moments and open a false gap in a compound that is really a metal, as many with one d electron or a mixed valence are.", "The onsets share the error of HSE06's gap. In our tests on 44 magnetic insulators of 3d metals, HSE06 missed the measured gap, mostly an edge of absorption, by 0.7 eV on average, and was usually too wide.", "Coordinates of k are in the reciprocal axes of the conventional cell.", "The remaining notes are on the crystal's structure and ground state.", "In our tests on five chlorides and bromides, the gap in r²SCAN with a U was up to 1.5 eV too narrow.", "r²SCAN+U+rVV10 can choose the wrong magnetic order, or give one to a crystal that really has none.", "A U can give moments to a compound with one d electron that really has none, as it does the metal SrVO₃, and VO₂, whose ions really pair."], "caution": "Some of these results are doubtful; see the notes after them.", "values": {"refractive_index_at_long_wavelengths": 1.94, "electronic_permittivity": 3.77, "refractive_index_at_589_nm": 2.1, "refractive_index_at_589_nm_by_polarisation": {"across c": 2.06, "along c": 2.18}, "birefringence_at_long_wavelengths": 0.057, "birefringence_at_589_nm": 0.119, "abbe_number": null, "onset_of_direct_absorption_at_1_per_μm_eV": 2.36, "onset_above_band_gap_eV": 0.41, "onset_of_direct_absorption_at_10_per_μm_eV": 2.71, "direct_absorption_at_589_nm_per_μm": 0, "efficiency_of_an_ideal_solar_cell_0.5_μm_thick_by_direct_absorption_percent": 12.3}, "structure": {"cell": {"a": 7.335, "c": 10.101}, "sites": [["Cs", "4d", 0, 0.5, 0.25], ["V", "2a", 0, 0, 0], ["Br", "4e", 0, 0, 0.2486], ["Cl", "8h", 0.2231, 0.2231, 0]], "relaxed_in": "r²SCAN+U+rVV10 (U = 1 eV on V)", "starting_structure": "a calculated one from the Alexandria database"}, "ground_state": {"method": "r²SCAN+U+rVV10", "program": "dft", "energy_above_hull_meV_per_atom": 14, "magnetic_order": "ferromagnetic", "kind_of_order_is_decided_in_this_method": false}, "notes_on_the_results": {"notes": ["Every transition is moved up by 1.18 eV, which makes the least direct gap 2.08 eV, as in HSE06. The band gap in HSE06 is 1.96 eV, and without a phonon or the flip of a spin nothing is absorbed between the two.", "The transition across r²SCAN+U+rVV10's least direct gap, at the zone-boundary point k = (0, 0, 1), is forbidden or nearly so: its Kane energy 2|p|²/m is under 0.01 eV. The first transition at that point whose mean Kane energy is 1 eV or more lies 2.98 eV higher.", "The polarisations' onsets lie close together: their spread, from where one reaches 1 per μm to where all do, is 0.07 eV.", "Up to 9 eV, the mean ε₂, smoothed by 0.1 eV, has peaks of 1.7 at 2.8 eV, 2.6 at 3.6 eV, 3.3 at 5.1 eV and 2.3 at 7.0 eV.", "The mean index rises by 0.0644 from 656 to 486 nm, for an Abbe number of 17.1, which doesn't count, since the crystal absorbs at or near those wavelengths.", "Sunlight (AM1.5G) offers 15.5 mA/cm² above the band gap of 1.96 eV, of which a film 500 nm thick on a mirror, with no reflection at its front, absorbs 8.1 by direct transitions. With only the radiative loss of a perfect absorber with that gap, a film's efficiency would be 12.3%. That is as uncertain as the absorption near the edge.", "The shift exceeds the gap that it corrects, so the strength of the absorption near the edge is uncertain. Where that absorption is strong, the index is uncertain too, even at long wavelengths. In a magnet one shift for all transitions is crude, and those within an ion's own shell, which colour many such crystals, are missing.", "The order of its spins splits polarisations that the given structure makes alike, so the spread of the onsets is unsure, and the birefringence may owe something to that order.", "The remaining notes are on the crystal's structure and ground state.", "The magnetic order is undecided, since the lowest states are too close to rank with confidence. The spins lie 7.2 Å or more apart and hardly couple, so they would be paramagnetic at all but the lowest temperatures.", "The gap depends on the order: in r²SCAN+U+rVV10 and on the same k-points, another state, with opposed spins and no net moment, has a gap that is 0.19 eV wider."]}, "run_times": {"this_property": ["HSE06 single point with band energies (9 atoms, 3×3×3 k-mesh, bands at 5 k-points, spin-polarised): 28 s on 16 vCPUs (Intel Xeon).", "r²SCAN+U+rVV10 single point with independent-particle optics (9 atoms, 144 k-points, 72-point k-mesh for the optics, 90 bands, k·p interpolation between the k-points, spin-polarised): 26 s on 16 vCPUs (Intel Xeon).", "r²SCAN+U+rVV10 single point with independent-particle optics (9 atoms, 144 k-points, 1 k-point for the optics, 20 empty bands, spin-polarised): 36 s on 16 vCPUs (Intel Xeon).", "Together these used 24 vCPU-minutes."]}}